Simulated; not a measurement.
{"formula": "CsCrGe2Br8", "space_group": "P-3", "property": "effective masses", "method": {"name": "r²SCAN+U+rVV10 without spin–orbit coupling or phonons, as the bare bands' conductivity masses, averaged over each edge's carriers at 300 K", "program": "The DFT code and BoltzTraP2 26.3.1", "known_error": "We have no test on magnets, whose masses depend strongly on the functional and the U."}, "notes": ["A carrier's mass is the harmonic mean over directions.", "The distance to the next band is the least at one k-point, among the states within 0.1 eV of the edge.", "A density-of-states mass is that of one band with both spins which would hold as many carriers.", "The moments are held in their order, which a real crystal may have lost at 300 K. Another order, even of nearly the same energy, can halve or double a heavy mass.", "These masses can depend strongly on the U, and with the same U two codes differed by a quarter in one of our tests. Real carriers in such a crystal may hop as small polarons, which are left out.", "Coordinates of k are in the reciprocal axes of the conventional cell.", "The remaining notes are on the crystal's structure and ground state.", "In our tests on five chlorides and bromides, the gap in r²SCAN with a U was up to 1.5 eV too narrow.", "r²SCAN+U+rVV10 can choose the wrong magnetic order, or give one to a crystal that really has none."], "caution": "The crystal's structure or ground state is in some doubt; see the notes after the results.", "values": {"electron_mass_mₑ": 2.2, "electron_masses_by_direction_mₑ": {"in the ab plane": 1.5, "along c": 16}, "electron_density_of_states_mass_mₑ": 3.1, "effective_density_of_conduction_states_at_300_K_per_cm3": 1.4e+20, "conduction_bottom_at": "M", "distance_to_the_next_conduction_band_of_its_spin_eV": 0.14, "distance_to_the_conduction_bottom_of_the_other_spin_eV": 1.17, "hole_mass_mₑ": 2.1, "hole_masses_by_direction_mₑ": {"in the ab plane": 2.0, "along c": 2.3}, "hole_density_of_states_mass_mₑ": 3.1, "effective_density_of_valence_states_at_300_K_per_cm3": 1.4e+20, "valence_top_at": "near k = (0.15, −0.01, 0.49)", "distance_to_the_next_valence_band_of_its_spin_eV": 0.24, "distance_to_the_valence_top_of_the_other_spin_eV": 0.11}, "structure": {"cell": {"a": 6.895, "c": 8.947}, "sites": [["Cs", "1a", 0, 0, 0], ["Cr", "1b", 0, 0, 0.5], ["Ge", "2d", "1/3", "2/3", 0.3393], ["Br", "2d", "1/3", "2/3", 0.0673], ["Br", "6g", 0.0711, 0.3268, 0.6625]], "relaxed_in": "r²SCAN+U+rVV10 (U = 1 eV on Cr)", "starting_structure": "a calculated one from the Alexandria database"}, "ground_state": {"method": "r²SCAN+U+rVV10", "program": "dft", "energy_above_hull_meV_per_atom": 36, "magnetic_order": "ferromagnetic", "kind_of_order_is_decided_in_this_method": false}, "notes_on_the_results": {"notes": ["The remaining notes are on the crystal's structure and ground state.", "The magnetic order is undecided, since the lowest states are too close to rank with confidence."]}, "run_times": {"this_property": ["r²SCAN+U+rVV10 single point with band energies, 6 runs (12 atoms, 150 k-points, spin-polarised): from 19 s (bands at 30 k-points) to 2.2 min (bands at 320 k-points) on 16 vCPUs (Intel Xeon), summing to 7.1 min.", "BoltzTraP2, band interpolation and Boltzmann transport (12 atoms, 6 bands, 465 irreducible k-points): 4 s on 4 vCPUs (Intel Xeon).", "Together these used 1.9 vCPU-hours."]}}